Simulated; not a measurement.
{"formula": "Ba2BiFeO5", "space_group": "Cmc2_1", "property": "magnetic ground state among collinear orders", "method": {"name": "r²SCAN+U (U = 2.5 eV on Fe)", "program": "dft", "known_error": "On oxides and halides with a U in our tests, it told rightly whether a magnet has a net moment or is an antiferromagnet in 158 of 184, missed measured ordered moments by 0.3 μB on average, and gave an order to 10 of 11 that really have none. Its competing phases and elements may have used any of our builds. Put on one zero, their energies agreed within 0.13 meV per atom in nine of ten, but about one magnetic run in fifty ended in another state."}, "notes": ["The moments are spins alone, and a site's is that within a sphere whose radius is about 0.4 of its atom's shortest bond.", "A label such as O3 counts that element's sites, in the structure's order.", "The values with spin–orbit coupling rest on a further run, with no atom moved and the spins started along c. All the others leave it out.", "In our tests on oxides, the gap in r²SCAN with a U missed measured ones by 0.5 eV on average, and was about as often too wide as too narrow."], "caution": "Some of these results are doubtful; see the notes after them.", "values": {"magnetic_order": "antiferromagnetic", "kind_of_order_is_decided_in_this_method": true, "net_moment_μB_per_formula_unit": 0.0, "site_moments_μB": {"Fe": [3.67, -3.67], "O3": [0.18, -0.18], "O5": [0.22, -0.22]}, "with_spin_orbit": {"sizes_of_spin_moments_μB": {"Fe": 3.67, "O": {"from": 0.0, "to": 0.22}}}, "without_it_on_the_same_k_points": {"sizes_of_spin_moments_μB": {"Fe": 3.67, "O": {"from": 0.0, "to": 0.22}}}, "list_of_orders": [{"order": "the ground state's order (spins opposed in all of the Fe–Fe pairs at 3.58 Å and all at 6.12 Å)", "energy_meV_per_magnetic_atom": -85}, {"order": "spins opposed in all of the Fe–Fe pairs at 3.58 Å and half at 6.12 Å", "energy_meV_per_magnetic_atom": -85}, {"order": "spins opposed in all of the Fe–Fe pairs at 3.58 Å and none at 6.12 Å", "energy_meV_per_magnetic_atom": -85}, {"order": "spins opposed in half of the Fe–Fe pairs at 3.58 Å and all at 6.12 Å", "energy_meV_per_magnetic_atom": -44}, {"order": "parallel spins", "energy_meV_per_magnetic_atom": 0}]}, "structure": {"cell": {"a": 3.574, "b": 14.567, "c": 12.075}, "sites": [["Ba", "4a", 0, 0.0902, 0], ["Ba", "4a", 0, 0.154, 0.3221], ["Bi", "4a", 0, 0.1973, 0.6031], ["Fe", "4a", 0, 0.4603, 0.2429], ["O", "4a", 0, 0.0099, 0.6876], ["O", "4a", 0, 0.2691, 0.9793], ["O", "4a", 0, 0.3303, 0.2367], ["O", "4a", 0, 0.3342, 0.6517], ["O", "4a", 0, 0.4907, 0.884]], "relaxed_in": "r²SCAN+U (U = 2.5 eV on Fe)", "starting_structure": "a calculated one from the Alexandria database"}, "ground_state": {"method": "r²SCAN+U", "program": "dft", "energy_above_hull_meV_per_atom": 80}, "notes_on_the_results": {"notes": ["By their coarse meshes of k-points, the list's energies can be several meV off.", "Spins are opposed in all of the Fe–Fe pairs at 3.57 Å. The spins form alternating (112) layers, 3.0 Å apart.", "This is the lowest state found from 12 collinear starts. The list's distances and energies, per Fe, are from rougher runs with fewer k-points, on the structure relaxed from parallel spins. With the two compared states relaxed and with the full k-points, this state lies 91 meV per Fe below parallel spins. The list leaves out further states, from −43 up."]}}